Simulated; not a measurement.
{"formula": "Ni5RuGa6", "space_group": "Cmmm", "property": "Bader charges", "method": {"name": "r²SCAN, with Bader's analysis of the density", "program": "our DFT code", "known_error": "In our tests on over 100 crystals, our DFT code's and VASP's mean charges of an element differed by 0.01 e in the median, and by about 0.3 e at most, in perchlorates, where our DFT code's match a calculation with all the electrons."}, "notes": ["Sites are numbered by element in the order of the structure's list, and are given only where an element's atoms differ by 0.05 e or more.", "A Bader charge is not an oxidation state: in a salt it's usually smaller, and in an alloy it also counts how the atoms share the space.", "Our own script averages the atoms' charges, and gives any maximum of the density on a bond between two like atoms of a non-metal or metalloid to those atoms.", "Electrons between the atoms, as in an electride, count as an atom's unless the density has a maximum there."], "values": {"mean_charges_e": {"Ni": -0.32, "Ru": -0.72, "Ga": 0.39}, "charges_of_unlike_sites_e": {"Ni1": -0.3, "Ni2": -0.36, "Ni3": -0.29}, "mean_basin_volumes_Å3": {"Ni": 12.1, "Ru": 16.3, "Ga": 11.7}}, "structure": {"cell": {"a": 4.145, "b": 12.492, "c": 5.672}, "sites": [["Ni", "2a", 0, 0, 0], ["Ni", "4i", 0, 0.3307, 0], ["Ni", "4j", 0, 0.3365, 0.5], ["Ru", "2d", 0, 0, 0.5], ["Ga", "4l", 0, 0.5, 0.2398], ["Ga", "8n", 0, 0.1697, 0.2482]], "relaxed_in": "r²SCAN", "starting_structure": "a calculated one from the Alexandria database"}, "ground_state": {"method": "r²SCAN", "program": "our DFT code", "energy_above_hull_meV_per_atom": 55, "magnetic_order": "none"}, "run_times": {"this_property": ["Our DFT code, r²SCAN single point with Bader charges (12 atoms, 576 k-points): 1.8 min on 4 vCPUs (Intel Xeon)."]}}